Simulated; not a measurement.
{"formula": "C6H16In2N2Se5", "space_group": "C2/c", "property": "orbital make-up of the electronic states", "method": {"name": "r²SCAN+rVV10, with Löwdin's projections of the states", "program": "our DFT code", "known_error": "In our tests on 61 crystals, our DFT code and VASP agreed within 0.05 eV on a centre and 1 point on a share nine times in ten, but another choice of orbitals often changes a share by 10 to 60% of itself, and typically moves a centre by 0.1 eV, or by 0.3 for an early metal's d and 0.7 for a metal's p."}, "notes": ["Our DFT code projects the states on free atoms' orbitals, made orthogonal by Löwdin's method, and our own script averages over energy, so counts and shares are approximate.", "A shell's centre is the mean energy of the middle 80% of its filled states, over all its element's atoms, and its marks are the means around their 10% and 90% points. Its count includes its share of the bonds, so a formally empty shell has one too.", "Energies are from the valence-band top, and states are counted down to −12 eV, or −17 for In 5s. A shell may have gaps between its marks, so its centre is a mean and needn't be a level. Weight in a distant band can pull a mark far out, and the centre too.", "The shares of the highest filled and the lowest empty state are means over any states that are degenerate with them. Those within 0.3 eV can differ, since a flatter band nearby can outweigh that state.", "The rest of the states lies in shells that aren't named, such as most elements' outer s, or in no orbital, as between the atoms.", "These states are calculated without spin–orbit coupling, which would split In 5p and Se 4p.", "The remaining notes are on the crystal's structure and ground state.", "The gap in r²SCAN+rVV10 is typically 20 to 30% too narrow, by our tests."], "caution": "Some of these results are doubtful; see the notes after them.", "values": {"filled_shells": {"N 2p": {"electrons_per_atom": 3.9, "centre_eV": -8.66, "lower_mark_eV": -10.6, "upper_mark_eV": -5.4}, "H 1s": {"electrons_per_atom": 0.6, "centre_eV": -6.47, "lower_mark_eV": -10.6, "upper_mark_eV": -3.2}, "In 5s": {"electrons_per_atom": 1.0, "centre_eV": -5.45, "lower_mark_eV": -12.1, "upper_mark_eV": -3.4}, "In 5p": {"electrons_per_atom": 1.4, "centre_eV": -3.74, "lower_mark_eV": -11.5, "upper_mark_eV": -1.0}, "C 2p": {"electrons_per_atom": 3.0, "centre_eV": -5.59, "lower_mark_eV": -9.8, "upper_mark_eV": -3.2}, "Se 4p": {"electrons_per_atom": 4.6, "centre_eV": -1.51, "lower_mark_eV": -4.1, "upper_mark_eV": -0.3}}, "shares_within_0.3_eV_of_the_valence_band_top_percent": {"Se 4p": 94, "C 2p": 1, "In 5p": 1, "H 1s": 1, "N 2p": 1, "the rest": 2}, "shares_within_0.3_eV_of_the_conduction_band_bottom_percent": {"Se 4p": 82, "In 5p": 4, "H 1s": 1, "C 2p": 1, "the rest": 12}, "shares_of_the_highest_filled_state_percent": {"Se 4p": 96, "C 2p": 1, "H 1s": 1, "the rest": 2}, "shares_of_the_lowest_empty_state_percent": {"Se 4p": 81, "In 5p": 4, "H 1s": 1, "C 2p": 1, "the rest": 13}}, "structure": {"cell": {"a": 11.865, "b": 11.203, "c": 12.652, "beta": 109.02}, "sites": [["N", "8f", 0.2403, 0.1014, 0.315], ["H", "8f", 0.0863, 0.2002, 0.4039], ["H", "8f", 0.0941, 0.4052, 0.479], ["H", "8f", 0.1146, 0.3043, 0.311], ["H", "8f", 0.1701, 0.2424, 0.6173], ["H", "8f", 0.1822, 0.4386, 0.6872], ["H", "8f", 0.1852, 0.0376, 0.331], ["H", "8f", 0.1987, 0.1382, 0.2366], ["H", "8f", 0.2381, 0.4268, 0.4702], ["In", "8f", 0.1187, 0.2502, 0.895], ["C", "8f", 0.1523, 0.2636, 0.3935], ["C", "8f", 0.1769, 0.3593, 0.4836], ["C", "8f", 0.2333, 0.3031, 0.5981], ["Se", "4e", 0, 0.5929, 0.25], ["Se", "8f", 0.0011, 0.0505, 0.6557], ["Se", "8f", 0.166, 0.3, 0.1045]], "relaxed_in": "r²SCAN+rVV10", "starting_structure": "a measured one from the Crystallography Open Database"}, "ground_state": {"method": "r²SCAN+rVV10", "program": "our DFT code", "energy_above_hull_meV_per_atom": 19, "magnetic_order": "none"}, "notes_on_the_results": {"notes": ["What a shell has below the lowest energy that is counted, as in the 2s bands of N, O and F, is left out, so its count can be short. That limit may run through a band here, so the marks and centres of N 2p, H 1s and In 5p may depend on it."]}, "run_times": {"this_property": ["Our DFT code, r²SCAN+rVV10 single point with density of states (62 atoms, 48 k-points, 245-point k-mesh for the density of states): 2.8 min on 16 vCPUs (AMD EPYC)."]}}